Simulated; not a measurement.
{"property": "core-level binding energies and their shifts (XPS)", "surface": "bare monoclinic HfO₂(-111)", "species": "AlMe2(OiPr) (isopropoxodimethylaluminium), adsorbed whole. Its O is bonded to 1 Hf of the surface; its Al is bonded to 1 O of the surface; 1 of its C is bonded to 1 Hf of the surface.", "structure_from": "r²SCAN+rVV10 in our DFT code relaxed it, after a search with a learned potential. It's the lowest structure found in which the adsorbate stays whole, and its reactions, which may lead lower, weren't searched for. In that functional it lies at -3.51 eV from the clean slab and the free adsorbate.", "series": ["Core levels after adsorption of compounds of Al on bare monoclinic HfO₂(-111), changing the ligands", "Core levels after adsorption of AlMe2(OiPr) on bare oxides, changing the oxide", "Core levels after adsorption of AlMe2(OiPr) on monoclinic HfO₂(-111), changing how the surface is ended"], "slab": "The slab was cut from the bulk crystal, with 3 trilayers, of which the lowest is held. Its back is bare and relaxed. Here its cell has 73 O, 36 Hf, Al, 5 C and 13 H in all, on 1.31 nm², which makes 0.76 of the added species per nm².", "definition": "A binding energy is the energy that takes one electron out of that atom's core shell, with the other electrons relaxed and the nuclei held, as in the main line of an X-ray photoelectron spectrum (XPS). It counts from the clean face's vacuum level, with the substrate's own lines held where they are on the clean face, as spectra are aligned in practice. A measured spectrum counts from the sample's Fermi level, and so lies several eV lower, so it's the distances between the lines here, the substrate's included, that compare with one. A shift is this line less the other, so that a positive one is a higher binding energy. Its initial-state part is the change in the depth of the shell's Kohn–Sham level without a hole, and its final-state part is the rest, which is negative where the hole is better screened. Satellites, multiplets and vibrations are left out.", "method": "Plane-wave PAW DFT in VASP 6.6.1, in r²SCAN, HSE06 and PBEsol, all on that one structure, with a cutoff of 450 eV, real-space projectors, Gaussian smearing of 0.05 eV, the Γ point, and the Coulomb kernel cut off across the vacuum. The PAW files are O, Hf_sv_GW, Al_GW, C and H. Each energy is the difference of two self-consistent total energies, with and without the hole (ΔSCF). The hole is spherical and has no spin, and the rest of the core is frozen. The runs have no spin. The electron leaves the slab. Our own classical correction turns the thin slab, with a hole in every cell, into a thick solid with one hole. It treats the hole as a charge in a layered dielectric (after Komsa and Pasquarello, Phys. Rev. Lett. 110, 095505, 2013), whose permittivity is the slab's own answer to a field in r²SCAN. With a hole the bands' fillings are held, with few or no empty bands, so VASP's warnings of too few bands and of their order are expected. The energy is minimised until a step gains under 3 meV, or for at most 16 steps (twice, if those still gain over 30), in PBEsol from the ground state's orbitals, and then in each other functional from the last one's. That aims at the state which grows out of the ground state, though where the hole pulls an empty level down, electrons can drift into it. Charges are Bader's, from critic2, and count the hole's own. They're only a rough guide to a shift, since a hole makes its atom's basin swell, and the border between two atoms of one element moves easily. So a species' gain of Bader electrons overstates what the hole draws from the slab, most of all where its atom is bonded to the surface. A bond here is a distance within about 0.4 Å of the sum of two covalent radii.", "scale": "The calculation gives only differences, so each functional is made to match one measured line of each element, which no shift depends on: Al 2p3/2 at 72.7 eV from the Fermi level in aluminium (as given by Preobrajenski et al., 2021), with HSE06 made to match r²SCAN on AlCl3 gas instead; O 1s at 539.9 eV in H2O gas (as given by Ozaki et al., 2016); C 1s at 290.84 eV in CH4 gas (as given by Wang and Chong, 2025); Hf 4f7/2 at 14.2 eV from the Fermi level in hafnium (as given by the X-Ray Data Booklet), with HSE06 made to match r²SCAN on HfCl4 gas instead. ", "known_errors": "Our lab check was on OH, water and small molecules on oxides, half of them on TiO₂. r²SCAN missed 14 measured shifts between two lines of one element in one sample by 0.30 eV on average, or 11% of their mean size (HSE06 by 0.31 eV and PBEsol by 0.29 eV), and by 1.1 at most, and had the right sign in 14 of the 14 of 0.2 eV or more. It missed 4 distances between lines of unlike elements by 0.34 eV on average, or 0.16% (HSE06 by 0.26 eV and PBEsol by 0.53 eV), and by 0.5 at most. That met our own marks. It had no case like this one, with such a species on this sort of substrate, so these values' errors may be larger. A transition metal's own line in a compound is less sure: r²SCAN missed 6 measured shifts of Ti, Cr, Fe and Co between gases by 0.45 eV on average, or 18% (HSE06 by 0.30 eV). The scale of Al and Hf is set in a metallic crystal, and carries over to other materials less well. On such scales r²SCAN's binding energies of gases were off from measurements by -0.1 to +0.1 eV for Sn, -1.2 to -0.3 eV for Ti, -1.1 to -0.3 eV for Cr, +0.3 to +0.4 eV for Fe and +0.2 to +0.9 eV for Co (at most 0.3%), and no other element was tested. A distance between such a line and another element's has that error too, and shifts between like compounds should be surer. On the molecules by which we chose the PAW files, r²SCAN's shifts differed on average from those of all-electron PySCF, whose whole core relaxes, by 0.15 eV for Al (6%; 6 molecules; 0.09 eV in the final-state part alone), 0.03 eV for O (2%; 8 molecules; 0.05 eV in the final-state part alone), 0.05 eV for C (1%; 10 molecules; 0.03 eV in the final-state part alone) and 0.04 eV for Hf (2%; 3 molecules; 0.25 eV in the final-state part alone). In tests on a few insulators and semiconductors, a line moved by 0.03 eV on average and 0.16 at most with the holes twice as far apart, at the same coverage (21 holes, in PBEsol); by 0.03 eV on average and 0.10 at most with a thicker slab (9 holes, in PBEsol); by 0.01 eV on average and 0.08 at most with a finer k-mesh (15 holes, in PBEsol); by 0.03 eV on average and 0.13 at most with a cutoff of 600 eV and exact projectors (9 holes, in r²SCAN). Between our thin slabs of one compound, the distance of the substrate's own lines from each other varies by up to about 0.4 eV (0.7 in SrTiO₃). No shift of a surface species from a free molecule was checked against measurements, and such a one also has the error of the face's vacuum level. The lines are for this coverage, and include the field of the species in the other cells. In three PBEsol tests outside metals, a quarter of the coverage moved a line by 0.14 to 0.37 eV, or 14 to 27% of the species' change to the vacuum level. A line also depends on its structure: bonds 0.02 Å shorter moved one molecule's Hf 4f by 0.22 eV.", "substrate": {"about": "Its own lines are of a hole on one atom near the clean slab's middle, which is only 4 Å under its outermost atoms, moved by their initial-state shifts to the mean of that element's atoms there.", "binding_energy_eV": {"Hf 4f7/2": {"r²SCAN": 21.57, "HSE06": 21.54, "PBEsol": 21.24}, "O 1s": {"r²SCAN": 535.48, "HSE06": 535.48, "PBEsol": 535.65}}, "standard_deviation_of_those_atoms'_levels_in_r²SCAN_eV": {"Hf": 0.1, "O": 0.33}, "electronic_permittivity_in_the_slab's_middle_in_r²SCAN": 4.5, "change_of_the_vacuum_level_from_the_clean_face's_in_r²SCAN_eV": -0.3}, "lines": [{"line": "Al 2p3/2", "atom": "Al1", "which_is": "Al in AlMe2(OiPr), bonded to O and 2 C, and to O of the surface", "atoms_like_it_with_itself": 1, "bond_lengths_ang": {"O": [1.85], "C": [1.95, 2.02], "surface O": [1.77]}, "height_over_the_clean_face's_outermost_heavy_atom_ang": 1.4, "binding_energy_eV": {"r²SCAN": 78.27, "HSE06": 78.22, "PBEsol": 78.17}, "shifts": [{"from": "free AlMe2(OiPr)'s Al bonded to O and 2 C", "eV": {"r²SCAN": -1.17, "HSE06": -1.21, "PBEsol": -1.2}, "initial-state_part_in_r²SCAN_eV": 0.14, "final-state_part_in_r²SCAN_eV": -1.31}], "in_r²SCAN": {"bader_charge_without_and_with_the_hole_e": [2.38, 2.6], "species'_gain_of_bader_electrons_with_the_hole": 0.22, "correction_for_the_hole's_images_already_included_eV": 2.64}}, {"line": "O 1s", "atom": "O2", "which_is": "O in AlMe2(OiPr), bonded to C and Al, and to Hf of the surface", "atoms_like_it_with_itself": 1, "bond_lengths_ang": {"C": [1.45], "Al": [1.85], "surface Hf": [2.18]}, "height_over_the_clean_face's_outermost_heavy_atom_ang": 0.8, "binding_energy_eV": {"r²SCAN": 536.95, "HSE06": 536.92, "PBEsol": 537.03}, "shifts": [{"from": "the substrate's own line", "eV": {"r²SCAN": 1.47, "HSE06": 1.44, "PBEsol": 1.37}, "initial-state_part_in_r²SCAN_eV": 0.57, "final-state_part_in_r²SCAN_eV": 0.9}, {"from": "free AlMe2(OiPr)'s O bonded to C and Al", "eV": {"r²SCAN": 0.15, "HSE06": 0.18, "PBEsol": 0.11}, "initial-state_part_in_r²SCAN_eV": 1.52, "final-state_part_in_r²SCAN_eV": -1.37}], "in_r²SCAN": {"bader_charge_without_and_with_the_hole_e": [-1.34, -0.79], "species'_gain_of_bader_electrons_with_the_hole": 0.18, "correction_for_the_hole's_images_already_included_eV": 2.59}}, {"line": "C 1s", "atom": "C3", "which_is": "C in AlMe2(OiPr), bonded to 3 H and Al, and to Hf of the surface", "atoms_like_it_with_itself": 1, "bond_lengths_ang": {"H": [1.09, 1.1, 1.1], "Al": [2.02], "surface Hf": [2.83]}, "height_over_the_clean_face's_outermost_heavy_atom_ang": 1.9, "binding_energy_eV": {"r²SCAN": 288.75, "HSE06": 288.8, "PBEsol": 288.83}, "shifts": [{"from": "free AlMe2(OiPr)'s C bonded to 3 H and Al", "eV": {"r²SCAN": -0.78, "HSE06": -0.77, "PBEsol": -0.81}, "initial-state_part_in_r²SCAN_eV": 0.55, "final-state_part_in_r²SCAN_eV": -1.33}], "in_r²SCAN": {"bader_charge_without_and_with_the_hole_e": [-0.67, -1.36], "species'_gain_of_bader_electrons_with_the_hole": 0.15, "correction_for_the_hole's_images_already_included_eV": 2.67}}, {"line": "C 1s", "atom": "C4", "which_is": "C in AlMe2(OiPr), bonded to H, O and 2 C", "atoms_like_it_with_itself": 1, "bond_lengths_ang": {"H": [1.11], "O": [1.45], "C": [1.52, 1.52]}, "height_over_the_clean_face's_outermost_heavy_atom_ang": 1.6, "binding_energy_eV": {"r²SCAN": 291.83, "HSE06": 291.89, "PBEsol": 291.81}, "shifts": [{"from": "free AlMe2(OiPr)'s C bonded to H, O and 2 C", "eV": {"r²SCAN": -0.06, "HSE06": -0.04, "PBEsol": -0.13}, "initial-state_part_in_r²SCAN_eV": 1.22, "final-state_part_in_r²SCAN_eV": -1.28}], "in_r²SCAN": {"bader_charge_without_and_with_the_hole_e": [0.53, -0.57], "species'_gain_of_bader_electrons_with_the_hole": 0.14, "correction_for_the_hole's_images_already_included_eV": 2.65}}, {"line": "C 1s", "atom": "C5", "which_is": "C in AlMe2(OiPr), bonded to 3 H and Al", "atoms_like_it_with_itself": 1, "bond_lengths_ang": {"H": [1.09, 1.09, 1.1], "Al": [1.95]}, "height_over_the_clean_face's_outermost_heavy_atom_ang": 2.9, "binding_energy_eV": {"r²SCAN": 288.5, "HSE06": 288.54, "PBEsol": 288.59}, "shifts": [{"from": "free AlMe2(OiPr)'s C bonded to 3 H and Al (the one at 289.62 eV in r²SCAN, 1.95 Å from its heavy neighbour)", "eV": {"r²SCAN": -1.12, "HSE06": -1.12, "PBEsol": -1.12}, "initial-state_part_in_r²SCAN_eV": -0.15, "final-state_part_in_r²SCAN_eV": -0.97}], "in_r²SCAN": {"bader_charge_without_and_with_the_hole_e": [-0.71, -1.35], "species'_gain_of_bader_electrons_with_the_hole": 0.11, "correction_for_the_hole's_images_already_included_eV": 2.86}}, {"line": "C 1s", "atom": "C6", "which_is": "C in AlMe2(OiPr), bonded to 3 H and C", "atoms_like_it_with_itself": 2, "bond_lengths_ang": {"H": [1.09, 1.09, 1.09], "C": [1.52]}, "height_over_the_clean_face's_outermost_heavy_atom_ang": 2.5, "binding_energy_eV": {"r²SCAN": 289.92, "HSE06": 289.94, "PBEsol": 289.9}, "shifts": [{"from": "free AlMe2(OiPr)'s C bonded to 3 H and C", "eV": {"r²SCAN": -0.37, "HSE06": -0.36, "PBEsol": -0.42}, "initial-state_part_in_r²SCAN_eV": 0.71, "final-state_part_in_r²SCAN_eV": -1.08}], "in_r²SCAN": {"bader_charge_without_and_with_the_hole_e": [0.04, -1.12], "species'_gain_of_bader_electrons_with_the_hole": 0.11, "range_of_the_like_atoms'_initial-state_shifts_from_this_one_eV": [0.0, 0.19], "correction_for_the_hole's_images_already_included_eV": 2.77}}, {"line": "Hf 4f7/2", "atom": "Hf7", "which_is": "surface Hf bonded to 6 O, and to O of the species", "atoms_like_it_with_itself": 1, "bond_lengths_ang": {"O": [2.09, 2.11, 2.13, 2.14, 2.17, 2.24], "species O": [2.18]}, "height_over_the_clean_face's_outermost_heavy_atom_ang": -1.3, "binding_energy_eV": {"r²SCAN": 21.63, "HSE06": 21.62, "PBEsol": 21.28}, "shifts": [{"from": "the substrate's own line", "eV": {"r²SCAN": 0.06, "HSE06": 0.08, "PBEsol": 0.04}, "initial-state_part_in_r²SCAN_eV": 0.0, "final-state_part_in_r²SCAN_eV": 0.06}], "in_r²SCAN": {"bader_charge_without_and_with_the_hole_e": [2.66, 2.79], "correction_for_the_hole's_images_already_included_eV": 2.31}}, {"line": "O 1s", "atom": "O8", "which_is": "surface O bonded to 2 Hf, and to Al of the species", "atoms_like_it_with_itself": 1, "bond_lengths_ang": {"Hf": [2.05, 2.13], "species Al": [1.77]}, "height_over_the_clean_face's_outermost_heavy_atom_ang": 0.0, "binding_energy_eV": {"r²SCAN": 535.35, "HSE06": 535.32, "PBEsol": 535.48}, "shifts": [{"from": "the substrate's own line", "eV": {"r²SCAN": -0.14, "HSE06": -0.16, "PBEsol": -0.17}, "initial-state_part_in_r²SCAN_eV": -0.61, "final-state_part_in_r²SCAN_eV": 0.47}], "in_r²SCAN": {"bader_charge_without_and_with_the_hole_e": [-1.44, -0.85], "correction_for_the_hole's_images_already_included_eV": 2.41}}, {"line": "Hf 4f7/2", "atom": "Hf9", "which_is": "surface Hf bonded to 6 O, and to C of the species", "atoms_like_it_with_itself": 1, "bond_lengths_ang": {"O": [2.04, 2.04, 2.13, 2.15, 2.23, 2.26], "species C": [2.83]}, "height_over_the_clean_face's_outermost_heavy_atom_ang": -0.9, "binding_energy_eV": {"r²SCAN": 21.76, "HSE06": 21.76, "PBEsol": 21.4}, "shifts": [{"from": "the substrate's own line", "eV": {"r²SCAN": 0.19, "HSE06": 0.23, "PBEsol": 0.16}, "initial-state_part_in_r²SCAN_eV": 0.14, "final-state_part_in_r²SCAN_eV": 0.05}], "in_r²SCAN": {"bader_charge_without_and_with_the_hole_e": [2.64, 2.75], "correction_for_the_hole's_images_already_included_eV": 2.33}}], "agreement_of_the_functionals": {"shifts_whose_sign_they_agree_on": 8, "shifts_whose_sign_they_disagree_on": 0, "other_shifts_within_0.1_eV_of_zero_in_one_or_more": 2, "their_mean_span": "0.05 eV, or 10% of the shifts' mean size"}, "clean_face's_top_atoms'_binding_energies_in_r²SCAN_eV": ["O bonded to 2 Hf, 0.0 Å deep: 534.35", "Hf bonded to 6 O, 1.4 Å deep: 21.67", "O bonded to 3 Hf, 0.5 Å deep: 535.17", "Hf bonded to 7 O, 1.4 Å deep: 21.33", "O bonded to 4 Hf, 2.2 Å deep: 535.37", "O bonded to 3 Hf, 1.0 Å deep: 535.04", "O bonded to 3 Hf, 2.5 Å deep: 535.28"], "structure": {"about": "In Å, with z along the outward normal. The atoms with lines are numbered, and the rest of the species and the slab's nearest atoms follow.", "cell_ang": [[11.87, 0.0, 0.0], [-4.945, 11.033, 0.0], [0.0, 0.0, 23.0]], "atoms": ["Al1 0.00 0.00 0.00", "O2 0.93 1.48 -0.62", "C3 -1.94 0.39 0.43", "C4 1.49 2.54 0.19", "C5 0.95 -0.90 1.45", "C6 2.64 2.05 1.06", "Hf7 1.26 1.93 -2.73", "O8 -0.23 -1.00 -1.45", "Hf9 -1.99 -0.21 -2.34", "H -1.94 -0.03 1.44", "H -2.80 -0.13 -0.02", "H -2.25 1.43 0.51", "H 0.50 -1.89 1.60", "H 0.90 -0.39 2.42", "H 2.01 -1.07 1.23", "C 0.39 3.22 0.98", "H 3.11 2.91 1.54", "H 3.38 1.54 0.45", "H 2.28 1.37 1.83", "H 1.89 3.29 -0.51", "H -0.38 3.61 0.32", "H -0.07 2.52 1.69", "H 0.80 4.06 1.55", "O -1.05 -1.16 -3.87", "O -0.76 1.37 -2.70", "Hf 0.74 -1.98 -2.96", "O 1.69 -0.03 -3.37", "O 2.44 3.51 -3.54", "O 0.12 3.73 -2.52", "O -3.74 -0.16 -3.59", "O 3.29 1.52 -2.10", "O -3.10 1.68 -1.93", "O 0.89 1.89 -4.94", "O -3.12 -2.12 -1.96", "O 3.20 5.33 -1.89", "O -0.48 -3.58 -2.48", "O 2.55 -2.04 -1.90", "Hf 4.35 3.43 -2.37", "Hf 1.34 5.39 -2.86", "O 0.26 6.23 -1.42", "O 5.87 2.59 -1.45", "Hf -1.88 3.18 -2.66", "Hf 2.03 0.08 -5.46", "Hf -4.98 -1.72 -2.88", "Hf 2.19 3.49 -5.69", "Hf 3.76 -0.49 -2.61", "O -2.48 5.27 -1.99"]}, "run_times": ["the ground state of a slab in VASP, in PBEsol and then r²SCAN and then HSE06, with its answer to a field (128 atoms): 2,378 s on 16 vCPUs (Intel Xeon).", "a core hole of a slab in VASP, in PBEsol and then r²SCAN and then HSE06, 9 runs (128 atoms): 1,676 to 2,925 s each on 16 vCPUs (AMD EPYC, Intel Xeon)."]}